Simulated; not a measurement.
{"formula": "NaAuH2", "space_group": "R-3m", "property": "spin–orbit splittings at the band edges", "method": {"name": "r²SCAN with spin–orbit coupling", "program": "dft", "known_error": "In our tests on 11 semiconductors with no atom heavier than tellurium, r²SCAN's split-off energies were typically 5% under the measured ones (in Carrier and Wei, arXiv:cond-mat/0403409), while its gaps are usually too narrow, and its spin splittings have had only one test against measurement (Sakano et al., arXiv:1205.3005)."}, "notes": ["The bands, and so the gap, were made self-consistent with spin–orbit coupling, with no atom moved.", "The crystal has an inversion, which with time reversal keeps every level twofold, so no band's spins are split.", "Coordinates of k are in the reciprocal axes of the conventional cell.", "The remaining notes are on the crystal's structure and ground state.", "The gap in r²SCAN is typically 20 to 30% too narrow, by our tests.", "With spin–orbit coupling a gap in r²SCAN is usually too narrow, so it needn't be nearer the real one than the gap without."], "structure": {"cell": {"a": 3.647, "c": 15.051}, "sites": [["Na", "3a", 0, 0, 0], ["Au", "3b", 0, 0, 0.5], ["H", "6c", 0, 0, 0.3914]], "relaxed_in": "r²SCAN", "starting_structure": "a calculated one, made by putting other elements into a structure from the Materials Project or the Crystallography Open Database and relaxing it with the learned potential PET-OMat"}, "values": {"r²SCAN_gap_without_the_coupling_eV": 2.2, "r²SCAN_gap_with_the_coupling_eV": 2.03, "valence_top_at": "zone-boundary point k = (0, 0.5, 1)", "conduction_bottom_at": "near k = (0, 0.52, 0.01)", "valence_spin_splitting_meV": 0, "valence_spin_splitting_coefficient_α_eV_Å": 0, "conduction_spin_splitting_meV": 0, "conduction_spin_splitting_coefficient_α_eV_Å": 0}, "ground_state": {"method": "r²SCAN", "program": "dft", "energy_above_hull_meV_per_atom": 0, "magnetic_order": "none"}, "notes_on_the_results": {"notes": ["Without the coupling, neither edge is a threefold level that lies clear of the other bands, so no split-off energy is given."]}, "run_times": {"this_property": ["r²SCAN+SOC single point with band energies (4 atoms, 196 k-points, with a search for the band edges over many further k-points): 8 s on 4 vCPUs (Intel Xeon)."]}}